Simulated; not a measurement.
{"formula": "As2S3", "space_group": "R-3m", "property": "dielectric response", "method": {"name": "r²SCAN perturbation theory for the field, and r²SCAN+rVV10 finite displacements for the vibrations, at 0 K", "program": "dft", "known_error": "In our tests against measurements, in r²SCAN, electronic permittivities of main-group and closed-shell compounds were typically 4% too high (65 crystals)."}, "notes": ["In our tests on crystals that have gaps under 1.5 eV and no Pb or Bi, the electronic permittivity was up to 40% off.", "The indices and the reflectance, at normal incidence, hold well below the gap and above the vibrations, and the polarisability is by Clausius and Mossotti's relation. A single permittivity is a mean over directions, and the single index and the reflectance follow from the mean electronic permittivity. The principal indices are listed lowest first, and the birefringence is their spread.", "Tensors have x along a and y in the plane of a and b, and a Born tensor is that of the atom at its site's listed position, with a row for each direction of the field. An element's sites are numbered in the structure's order.", "The listed frequencies are harmonic, at Γ and transverse, with each degenerate set given once, and a negative one is imaginary. Stability away from Γ wasn't calculated."], "caution": "Some of these results are doubtful; see the notes after them.", "structure": {"cell": {"a": 3.609, "c": 27.071}, "sites": [["As", "6c", 0, 0, 0.3955], ["S", "3a", 0, 0, 0], ["S", "6c", 0, 0, 0.2211]], "relaxed_in": "r²SCAN+rVV10", "starting_structure": "a calculated one from the Open Quantum Materials Database"}, "values": {"static_permittivity": null, "electronic_permittivity": 19.5, "ionic_permittivity": null, "refractive_index": 4.41, "principal_refractive_indices": [3.106, 4.939, 4.939], "birefringence": 1.833, "reflectance_below_the_gap": 0.398, "electronic_polarisability_Å3_per_formula_unit": 20.9, "static_permittivity_tensor": null, "electronic_permittivity_tensor": [[24.4, 0, 0], [0, 24.4, 0], [0, 0, 9.65]], "born_charges_e": [{"site": "As", "mean": 5.84, "tensor": [[7.82, 0, 0], [0, 7.82, 0], [0, 0, 1.87]]}, {"site": "S1", "mean": -4.21, "tensor": [[-5.16, 0, 0], [0, -5.16, 0], [0, 0, -2.32]]}, {"site": "S2", "mean": -3.73, "tensor": [[-5.24, 0, 0], [0, -5.24, 0], [0, 0, -0.72]]}], "infrared_active_frequencies_cm-1": [-45, 240, 263, 310], "permittivity_that_each_adds": null, "other_optical_frequencies_cm-1": [67, 133, 210, 343], "highest_polar_longitudinal_frequency_cm-1": 324}, "measured": ["Measured on As2S3 (P21/c): electronic permittivity 7.5.", "Measured on As2S3 (phase not stated): electronic permittivity 7.5.", "Measured on As2S3 (amorphous): refractive index 2.4 (fiber glass).", "Measured on As2S3 (phase not stated): refractive index 2.7.", "Measured on As2S3 (orpiment, P21/c): size of the birefringence 0.6 (at 589 nm).", "Measured on As2S3 (orpiment, P21/c): size of the birefringence 0.62 (at 589 nm)."], "ground_state": {"method": "r²SCAN+rVV10", "program": "dft", "energy_above_hull_meV_per_atom": 100, "magnetic_order": "none"}, "notes_on_the_results": {"notes": ["The least direct gap is only 0.99 eV in r²SCAN+rVV10, whose gaps are usually too narrow, so the electronic permittivity and the figures that grow with it may be too large. In our tests r²SCAN's ε∞ was 7% above measurement in GaAs, but 29% in Cu₂O, whose band edge has d states.", "The static permittivity is too unsure to count as a result. A vibration at Γ is imaginary, at 45i cm⁻¹, so in r²SCAN+rVV10 the crystal would distort, unless zero-point motion or heat holds it. The ions' response holds only at a minimum. Moving the atoms along the vibration at 45i cm⁻¹ would lower the space group to Cm or C2, or further, depending on how its components are combined. From the electrons and the real vibrations alone, the static permittivity would be 24.4 in the plane of a and b and 11.4 along c, with a mean of 20.1. That leaves out a polar vibration that came out imaginary or at zero, so a real crystal's value may be far higher for a field along that vibration's dipole.", "The lowest optical vibration's kinetic energy is 61% S and 39% As, and the highest one's 66% S and 34% As.", "By site, the lowest vibration's kinetic energy is 40% S2, 39% As and 21% S1.", "The structure's symmetry forbids piezoelectricity.", "The remaining notes are on the crystal's structure and ground state.", "The crystal lies 100 meV per atom above another structure of this formula, a measured one (COD 9008211) in space group P2_1/c.", "At its size, the gap in r²SCAN+rVV10 is typically 20 to 40% too narrow, by our tests, and can be under half the real one."]}, "run_times": {"this_property": ["r²SCAN+rVV10 finite-difference Γ-point phonons with their ground state (5 atoms, 338 k-points): 18 s on 16 vCPUs (Intel Xeon).", "r²SCAN DFPT permittivity and Born charges with their ground state (5 atoms, 338 k-points, 800-point k-mesh for the density and further k-points of its own for the field's response): 18 s on 16 vCPUs (AMD EPYC).", "Together these used 9.6 vCPU-minutes."]}}